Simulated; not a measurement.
{"formula": "SrRh3As2", "space_group": "C2/m", "property": "Bader charges", "method": {"name": "r²SCAN, with Bader's analysis of the density", "program": "our DFT code", "known_error": "In our tests on over 100 crystals, our DFT code's and VASP's mean charges of an element differed by 0.01 e in the median, and by about 0.3 e at most, in perchlorates, where our DFT code's match a calculation with all the electrons."}, "notes": ["Sites are numbered by element in the order of the structure's list, and are given only where an element's atoms differ by 0.05 e or more.", "A Bader charge is not an oxidation state: in a salt it's usually smaller, and in an alloy it also counts how the atoms share the space.", "Our own script averages the atoms' charges, and gives any maximum of the density on a bond between two like atoms of a non-metal or metalloid to those atoms.", "Electrons between the atoms, as in an electride, count as an atom's unless the density has a maximum there."], "structure": {"cell": {"a": 16.427, "b": 4.018, "c": 10.015, "beta": 107.32}, "sites": [["Sr", "2a", 0, 0, 0], ["Sr", "4i", 0.1582, 0, 0.7], ["Rh", "2d", 0, 0.5, 0.5], ["Rh", "4i", 0.043, 0, 0.3289], ["Rh", "4i", 0.2181, 0, 0.3975], ["Rh", "4i", 0.3197, 0, 0.0357], ["Rh", "4i", 0.3716, 0, 0.7876], ["As", "4i", 0.1955, 0, 0.1296], ["As", "4i", 0.3615, 0, 0.5459], ["As", "4i", 0.4638, 0, 0.2228]], "relaxed_in": "r²SCAN", "starting_structure": "a calculated one from the Alexandria database"}, "values": {"mean_charges_e": {"Sr": 1.38, "Rh": -0.29, "As": -0.25}, "charges_of_unlike_sites_e": {"Rh1": -0.27, "Rh2": -0.26, "Rh3": -0.26, "Rh4": -0.35, "Rh5": -0.32, "As1": -0.28, "As2": -0.09, "As3": -0.38}, "mean_basin_volumes_Å3": {"Sr": 16.6, "Rh": 17.8, "As": 17.6}}, "ground_state": {"method": "r²SCAN", "program": "our DFT code", "energy_above_hull_meV_per_atom": 3, "magnetic_order": "none"}, "run_times": {"this_property": ["Our DFT code, r²SCAN single point with Bader charges (18 atoms, 288 k-points): 42 s on 16 vCPUs (Intel Xeon)."]}}